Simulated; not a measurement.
{"formula": "LaNi9Si2", "space_group": "I4_1/amd", "property": "optical response and colour of a metal", "method": {"name": "r²SCAN", "program": "dft", "known_error": "In our tests on 21 metals, its reflectance near 633 nm missed the measured one by 4 percentage points in the median, but by 19 to 28 in copper, TiN and AuAl₂, and in an earlier test by 38 in VN."}, "notes": ["The spectrum is that of independent particles, without local fields or spin–orbit coupling. The free electrons' damping isn't calculated, but taken as 0.1 eV. The transitions between bands are smeared by 0.1 eV, and their lifetimes, which would smooth peaks and dips, are left out.", "A reflectance is a flat surface's at normal incidence, and the colour is that of its mirror reflection in daylight. They and ε are means over polarisations. The film is free-standing and has that mean ε, and the sunlight is AM1.5G. The sphere is far smaller than the wavelength, and a value for a range is a mean over photon energy.", "r²SCAN misplaces the f levels of La, so the transitions from or to them are unreliable.", "The lowest plasmon is taken as the first energy at which ε₁ rises through zero with an ε₂ under 2, or under 5 if that zero is sharp. The strongest peak of energy loss can lie far higher. Over 8 eV ε₁ often grazes zero, so the plasmon can be many eV wide, and another zero could have counted. Its energy hasn't been tested against measurement."], "values": {"unscreened_plasma_energy_of_free_electrons_eV": 2.79, "least_unscreened_plasma_energy_over_polarisations_eV": 2.18, "polarisation_of_plasmon_and_onset": "along c", "lowest_plasmon_eV": 14.94, "interband_onset_eV": null, "reflectance_percent": {"450 nm": 59, "550 nm": 64, "633 nm": 66, "650 nm": 66}, "permittivity_at_633_nm": {"ε1": -11, "ε2": 24}, "interband_ε2": {"0.5 eV": 82, "0.75 eV": 73, "1 eV": 59, "1.25 eV": 46, "1.5 eV": 38, "2 eV": 23, "3 eV": 11, "5 eV": 6.5}, "plasmonic_quality_−ε1/ε2_at_633_nm": 0.44, "colour_CIELAB": {"L*": 84, "a*": -1, "b*": 5, "C*": 5}, "sunlight_absorbed_by_an_opaque_piece_percent": 34, "daylight_through_a_10_nm_film_percent": 21, "width_of_hyperbolic_range_eV": 0.0, "absorption_of_a_small_sphere_in_water_um2_per_um3": {"400 to 700 nm": 17, "700 to 1350 nm": 3.5}, "mean_interband_ε2_from_800_to_2500_nm": 58}, "structure": {"origin_choice": 2, "cell": {"a": 9.772, "c": 6.185}, "sites": [["La", "4a", 0, 0.75, 0.125], ["Ni", "4b", 0, 0.25, 0.375], ["Ni", "32i", 0.1254, 0.0462, 0.1901], ["Si", "8d", 0, 0, 0.5]], "relaxed_in": "r²SCAN", "starting_structure": "a calculated one from the Materials Project"}, "ground_state": {"method": "r²SCAN", "program": "dft", "energy_above_hull_meV_per_atom": 0, "magnetic_order": "none"}, "notes_on_the_results": {"notes": ["The free electrons' plasma energy is 2.79 eV (2.2 across c and 3.7 along c). The plasmon is given for light polarised along c, where the crystal conducts best. That polarisation's ε₁ first rises through zero at 5.98 eV, but with an ε₂ of 5.2 that is too damped to count as a plasmon. The lowest zero that is sharp, or has little loss, is the plasmon at 14.94 eV.", "For light polarised along c, the ε₂ of the transitions between bands is already over 1 at 0.3 eV, the lowest energy that is looked at, so no onset is given. A clear window, in which it stays under 1 just above the plasmon, is looked for only where the plasmon lies under 5 eV.", "The absorption of a small sphere of it in water has no strong, clear peak between 0.5 and 5 eV, but rises to 66 μm² per μm³ by 5 eV. The sphere's plasmon needs ε₁ near −3.5 and a small ε₂.", "From 0.3 eV, the lowest energy that is looked at, to 1.11 eV, ε₁ is negative for one polarisation and positive for another, and that is the widest of several such stretches. But to count as hyperbolic it has to be larger in size than ε₂ in both, and no such range is 0.05 eV wide. Within that stretch it comes nearest at 0.53 eV, where ε is 24 + 83i across c and −31 + 92i along c."]}, "run_times": {"this_property": ["r²SCAN single point with independent-particle optics (24 atoms, 256 k-points, 208 empty bands): 63 min on 16 vCPUs (AMD EPYC)."]}}